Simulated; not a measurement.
{"formula": "MgB4", "space_group": "Pnma", "property": "barrier to an atom's migration", "of": {"atom": "Mg", "mechanism": "interstitial", "path": "the easiest"}, "method": {"name": "r²SCAN in a supercell, on paths from nudged elastic bands in the learned potential PET-MAD", "program": "The DFT code, with UPET 0.3.1 and ASE 3.30 for the paths", "known_error": "For insulators' own interstitials we have compared only four barriers with measurements, and plain r²SCAN was 0.2 to 0.4 eV too low for F in three fluorites, and 0.06 for Ag in AgBr."}, "notes": ["The barrier is the least energy, above the lowest form of one isolated interstitial, at which the hops that were found join into an endless path. The energy to make the interstitial, its binding to other defects, and zero-point motion are left out.", "The supercell has 80 atoms and repeats every 9.2 Å, with the crystal's lattice held. The supercell is neutral, but its interstitial may pass charge to the crystal's bands, and a real one may be charged.", "The potential's own values, the hops' lengths and the size corrections come from structures that the learned potential PET-MAD relaxed and DFT didn't. The potential was trained on r²SCAN.", "Each energy has its own size correction, for the strain between the defect and its periodic copies, which the potential finds in a cell of 320 atoms.", "For such a defect a potential can be much farther from DFT than for a simple ion in a salt.", "Fixed settings of the search for hops, unless a run says otherwise: BFGS relaxes the defect's forms to 0.015 eV/Å or for 150 steps, whichever comes first. A band starts with 5 to 9 images between its ends, and has springs of 1 eV/Å² and the improved tangent. FIRE moves it to 0.3 eV/Å or for 25 steps, and then, with its top image climbing and looser limits for the others, to 0.04 eV/Å or for 80 steps. A band that passes a resting place is split there. A top image that hasn't settled is then moved on its own, by BFGS. A hop is given up if its ends relax to other places, if over 0.12 eV/Å is left on its top image, or if an atom jumps over 2.2 Å between images. In a larger cell BFGS relaxes each form and saddle to 0.01 eV/Å or for 110 steps, with a saddle kept from moving along its band. Any band still running 120 minutes into the search is stopped, and so is any relaxation at 180 minutes.", "Fixed settings of DFT's correction of a hop: it takes up to 10 quasi-Newton steps, which start from the potential's force constants and move no atom over 0.2 Å. They end once the next is predicted to change the energy by under 0.02 eV, or 0.06 after the last that is allowed, and that change is added. A saddle whose first forces reach 0.15 eV/Å (rms) is also tested by a step off it, if any step is left."], "caution": "Some of these results are doubtful; see the notes after them.", "values": {"barrier_eV": 0.32, "path_crosses_the_crystal": "along b", "hops_calculated_in_DFT": [{"between": "form A and form A", "atoms_move_by_Å": [1.98, 1.24, 1.23], "saddle_above_the_lowest_form_eV": 0.32}], "neighbours_of_the_atom_that_moves_farthest": {"at_the_limiting_saddle": "6 B at 2.09 to 2.37 Å and 3 Mg at 2.50 to 2.80 Å", "nearest_other_atom_there": "B at 2.65 Å", "nearest_B_there_had_they_not_moved": "1.89 to 2.40 Å"}, "size_correction_in_the_barrier_eV": 0.06, "by_the_learned_potential_alone": {"barrier_eV": 0.31, "energies_along_the_limiting_hop_without_size_correction_eV": [0.0, 0.12, 0.22, 0.25, 0.23, 0.12, 0.0], "limiting_hop_bows_by_Å": 0.5}}, "structure": {"cell": {"a": 5.484, "b": 4.38, "c": 7.398}, "sites": [["Mg", "4c", 0.0431, 0.25, 0.1387], ["B", "4c", 0.0521, 0.25, 0.6478], ["B", "4c", 0.2214, 0.25, 0.8477], ["B", "8d", 0.1328, 0.0581, 0.4372]], "relaxed_in": "r²SCAN", "starting_structure": "a measured one from the Crystallography Open Database"}, "ground_state": {"method": "r²SCAN", "program": "dft", "energy_above_hull_meV_per_atom": 0, "magnetic_order": "none"}, "notes_on_the_results": {"notes": ["As the potential relaxes it, without DFT, the interstitial can rest in several forms. Form A is a pair of Mg atoms 2.40 Å apart, in place of one on a site of Mg. Form B, which is 0.80 eV higher, is a pair of Mg atoms 2.37 Å apart, in place of one on a site of Mg.", "With the interstitial at rest the supercell has a filled level that is no lower than the bottom of the crystal's conduction band, so the interstitial itself is probably charged.", "The interstitial and the saddle were both started with a spin, and ended with none.", "On the potential's interstitial and saddle, r²SCAN found forces of 0.20 eV/Å (rms). Relaxing them in r²SCAN moved atoms by up to 0.07 Å. That took 1 step for the interstitial and 1 step for the saddle.", "By the potential alone, on structures that it relaxed and with its size corrections, joining hops into one network in the ab plane takes 0.56 eV more than its own easiest path.", "No barrier is given for all three directions, since DFT didn't settle the saddle in 10 steps from the learned potential's structure.", "In the supercell the potential has 0.25 eV for the saddle that limits its own easiest path, and on the same structures, with no atom moved, a second potential, PET-OMat, has 0.19 eV.", "The search follows a limited number of forms and hops, and can miss a lower path. Of 11 candidate hops, 5 were followed to a saddle.", "The remaining notes are on the crystal's structure and ground state.", "In r²SCAN, a gap as narrow as this crystal's is often half the real one, or less."]}, "run_times": {"this_property": ["The learned potential PET-MAD, relaxations and nudged elastic bands for an interstitial's hops (81 atoms, at least 5 paths, minima and saddles relaxed again with 321 atoms): 5.7 min on 16 vCPUs (Intel Xeon).", "The learned potential PET-MAD, finite-difference Hessian to precondition DFT's steps, 2 runs (81 atoms): 56 to 59 s each on 4 vCPUs (Intel Xeon).", "r²SCAN single point, 5 runs (81 atoms, 9 k-points, spin-polarised): 27 to 30 s each on 16 vCPUs (AMD EPYC), summing to 2.4 min.", "Together these used 2.3 vCPU-hours."]}}